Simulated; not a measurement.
{"material": "amorphous As₄₉Ge₂₁Te₂₀S₁₀", "nominal_atomic_percent": {"As": 49.0, "Ge": 21.0, "S": 10.0, "Te": 20.0}, "how_its_cells_were_made": "A learned potential (a NEP) cooled 6 melts of about 100 atoms (starting temperature 1200 K) at 0.7 K/ps, under 0.3 GPa, and another, PET-MAD, annealed them. VASP, in r²SCAN+rVV10 without spin, then relaxed each glass's atoms and volume at 0 K. The melts were cooled under a load, which was chosen to bring six trial glasses near their measured densities. So fast a quench leaves more disorder than a real glass has, and the composition may really crystallise or unmix.", "cell": "Number 6 of 6. One cell's values scatter about the glass's.", "atoms_in_the_cell": {"As": 50, "Ge": 21, "S": 10, "Te": 20}, "structure": {"method": "A learned potential's quench, last relaxed in r²SCAN+rVV10 by our DFT code.", "cubic_cell_side_angstrom": 14.159, "positions_angstrom": {"As": [[13.03, 9.59, 8.06], [6.96, 11.29, 0.5], [13.74, 8.08, 4.75], [5.32, 11.43, 8.63], [4.84, 5.92, 5.06], [10.21, 7.47, 9.68], [7.19, 9.86, 7.94], [8.29, 10.63, 5.89], [1.37, 5.41, 3.88], [2.52, 0.47, 1.78], [0.79, 9.46, 3.07], [13.0, 11.3, 11.24], [0.85, 8.64, 6.86], [0.76, 11.43, 4.5], [4.41, 5.32, 10.01], [6.14, 13.59, 0.05], [6.06, 12.28, 10.82], [13.65, 2.87, 6.17], [11.31, 8.6, 11.6], [9.09, 11.23, 13.32], [6.28, 0.17, 2.45], [5.37, 4.13, 6.62], [2.33, 10.48, 6.15], [0.35, 9.72, 10.07], [11.19, 8.56, 1.12], [4.25, 11.11, 2.96], [11.65, 5.41, 3.13], [12.04, 2.17, 4.35], [10.4, 0.63, 5.57], [13.21, 7.1, 0.85], [3.75, 6.72, 11.97], [10.84, 4.25, 1.1], [3.23, 10.74, 0.73], [6.64, 2.32, 5.69], [0.69, 8.38, 13.56], [7.77, 12.6, 3.34], [5.47, 6.12, 13.66], [11.11, 12.61, 6.62], [4.3, 7.27, 1.37], [8.76, 5.58, 1.37], [11.93, 5.6, 13.5], [1.49, 3.03, 4.62], [10.16, 7.33, 13.37], [5.03, 7.21, 8.46], [10.5, 4.12, 4.84], [9.94, 7.21, 2.84], [6.0, 9.73, 5.78], [14.1, 0.46, 6.29], [3.07, 9.2, 4.1], [3.38, 2.91, 12.14]], "Ge": [[12.71, 13.79, 8.12], [0.09, 4.83, 1.76], [2.96, 3.6, 6.6], [12.45, 11.57, 4.82], [9.44, 13.65, 10.23], [8.07, 10.88, 11.12], [7.88, 1.98, 1.84], [6.63, 7.56, 4.86], [2.57, 12.86, 3.51], [4.99, 3.69, 13.98], [1.75, 1.04, 12.54], [7.86, 4.77, 8.97], [3.71, 13.08, 0.19], [0.09, 13.14, 10.02], [3.28, 7.13, 6.6], [2.1, 5.0, 12.45], [3.67, 5.47, 2.96], [13.67, 7.87, 11.46], [7.66, 7.21, 8.14], [2.07, 0.19, 7.43], [9.92, 13.79, 3.36]], "S": [[6.43, 4.65, 10.77], [1.95, 12.57, 8.82], [9.98, 1.21, 1.78], [11.88, 9.39, 4.91], [9.68, 11.49, 9.62], [0.2, 1.09, 10.91], [3.01, 13.38, 12.22], [2.0, 5.42, 7.42], [8.37, 6.67, 5.89], [1.98, 5.36, 0.52]], "Te": [[0.28, 0.66, 0.49], [12.32, 7.05, 8.08], [4.62, 3.14, 2.36], [3.08, 2.13, 8.75], [11.15, 1.29, 9.38], [7.46, 2.79, 13.57], [14.13, 10.93, 13.59], [6.67, 8.14, 2.3], [5.19, 9.88, 13.3], [3.78, 14.1, 5.48], [0.25, 5.51, 10.63], [3.88, 9.37, 9.43], [9.82, 13.69, 12.82], [7.43, 13.08, 5.89], [10.13, 4.93, 10.34], [7.05, 0.21, 9.48], [8.53, 2.6, 7.52], [7.52, 8.39, 11.26], [11.89, 12.38, 2.43], [7.98, 4.06, 3.57]]}}, "density": {"method": "The volume that VASP's r²SCAN+rVV10 gave after the learned potential's quench.", "known_error": "It was about 4% under the measured density in 32 chalcogenide glasses and films.", "g_per_cm3": 4.76}, "thermal_conductivity": {"method": "Calculated by the harmonic theory of Allen and Feldman, in r²SCAN+rVV10 without spin, by our plane-wave PAW DFT code. That relaxed the cell's atoms again at its volume, to 0.003 eV/Å, and found its force constants by perturbation theory, at 300 eV and Γ. They were interpolated to 4×4×4 wavevectors, with the long-ranged forces of the Born charges. A mode's diffusivity sums its couplings to the others by the heat flux, and we gave that sum's delta function a Gaussian's standard deviation of 0.46 meV, which is four spacings of the lower half of the modes. The modes have Bose–Einstein statistics, and the structure is frozen at every temperature. Anharmonicity, the long free paths of sound waves, any electrons' heat and a film's interfaces are left out.", "known_error": "It usually reads low, and it failed its check on changes. For about 35 chalcogenide glasses and films at room temperature, it gave a median of about 0.75 of the measured value, and 0.6 to 1.15 for eight in ten. Most bulk selenides read about 0.7, as did Ge₂Sb₂Te₅, the best-measured film, while one laboratory's films and two Te-rich glasses mostly read high. It followed the changes among bulk Ge–Ga–Se glasses, but among like tellurides it did worse than assuming none. Other temperatures are unchecked, and many such glasses soften or crystallise below 600 K.", "at_300_k_w_per_m_k": 0.155, "along_x_y_and_z_at_300_k_w_per_m_k": [0.15, 0.151, 0.164], "by_temperature_w_per_m_k": {"100 K": 0.139, "150 K": 0.148, "200 K": 0.152, "250 K": 0.154, "300 K": 0.155, "400 K": 0.156, "500 K": 0.157, "600 K": 0.157}}, "dielectric_response": {"method": "Perturbation theory in r²SCAN+rVV10 by our DFT code, on one shifted k-point, with the ions' part from the harmonic modes at Γ. One soft mode can dominate that part in a cell.", "known_error": "These weren't checked against measurements, and defect levels in a quenched cell's gap can inflate them. In 99 chalcogenide cells the electronic constant was a median 6% above that of a method in VASP, and the static one 9%. In this cell, the program warned that the k-points may be too few for this response.", "electronic_dielectric_constant": 14.9, "static_dielectric_constant": 20.8, "mean_born_charges_e": {"As": 0.0, "Ge": 2.02, "S": -2.41, "Te": -0.92}}, "run_times": ["r²SCAN+rVV10 relaxation, perturbation theory with a field and Allen–Feldman sums in our DFT code (101 atoms): 850 s on 16 vCPUs (AMD EPYC)."]}